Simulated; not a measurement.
{"title": "The residual resistivity of TiSi2 (C54) with vacancies on sites of Ti, 6.2 for each 100 of all its sites, which is 19% of its Ti sites", "composition, at.%": {"Ti": 28.9, "Si": 71.1}, "the perfect crystal": "TiSi2 (C54), Fddd (70)", "series": ["The residual resistivity of TiSi2 (C54) with vacancies on sites of Ti", "The residual resistivity of TiSi2 (C54) with defects, about 6 for each 100 of all the crystal's sites", "The residual resistivity of silicides with vacancies on sites of the other element, about 6 for each 100 of all the crystal's sites"], "method": "The Kubo–Greenwood formula, summed by our own script on the levels and velocities of plane-wave PAW DFT in VASP 6.6.1, in r²SCAN, PBEsol and LDA, all on structures that PBEsol relaxed at 400 eV on 2×2×2 k-points. Each method has one self-consistent run on each cell, on 8 other inequivalent k-points, at 400 eV, with a Gaussian smearing of 0.1 eV and the PBE PAW datasets Si and Ti_pv. The runs have no spin, and no moments were tried. A periodic cell conducts perfectly by itself, so each one's conductivity, as a mean over directions, was summed with an added scattering rate η of 0.1 to 0.5 eV (a Lorentzian's half width), and fitted to 1/(ρ + aη) + cη. The result is the cells' mean ρ, and the extrapolation is our own. The atoms are at rest, so it leaves out phonons, as well as grain boundaries, surfaces, spin–orbit coupling and localisation beyond the cell.", "structures found by": "Three supercells of different shapes each had 70 Ti and 140 Si sites. In each, 13 random Ti atoms were taken out. Each cell was shaken and relaxed on the learned potential PET-MAD, and PBEsol then relaxed its atoms and its cell. The disorder is frozen in, and wasn't annealed. We didn't calculate whether the crystal would hold so much, or would hold it in this form, so a real film may instead have other defects, clusters or a second phase.", "our tests": "We compared about 680 of our results with about 3 defects for each 100 sites, in PBEsol, with the dilute limit by another method and program, which they needn't match exactly. In hosts with ample carriers, about 530 defects with no spin gave a median of 0.99 times that limit, with four fifths between 0.78 and 1.22 times, and all between 0.3 and 2.5. Another 70 weak scatterers, whose limit is under 5 µΩ·cm, gave 0.8 to 2.3 times, and 34 that were run with spin 0.2 to 1.9. In semimetals and other hosts with few carriers, 46 gave 0.1 to 3.3 times. That leaves out the cases that we call unresolved and ten whose guests lay in another place, and no larger amount was compared. The functionals share these errors, so their spread is no bound on them.", "lab check": "This method narrowly passed its lab check on crystals. r²SCAN (or PBEsol, for three with moments) was off by a factor of 1.32 on average, where our limit for passing is 1.35, against the measured residual resistivities of 21 crystals with 2 to 26% of vacancies or solutes. It gave 0.6 to 1.3 times the measured value, but 3.5 times for one nitride whose perfect crystal is unstable. It put in the right order all ten pairs that differ only in amount, and whose measured values differ by over 20%. None had interstitials or exchanged atoms, and none was of NiAl, TiN, Ru, Mo, Rh or Ir.", "results": {"r²SCAN": {"the residual resistivity, in µΩ·cm": 115, "the same from each cell alone, µΩ·cm": [109, 119, 116], "the same from η of 0.2 to 0.6 eV, µΩ·cm": 115, "the same for the perfect crystal, which should give zero, µΩ·cm": 1.1, "states at the Fermi level, per eV and atom": 0.4, "the perfect crystal's states there": 0.36}, "PBEsol": {"the residual resistivity, in µΩ·cm": 115, "the same from each cell alone, µΩ·cm": [109, 119, 117], "the same from η of 0.2 to 0.6 eV, µΩ·cm": 116, "the same for the perfect crystal, which should give zero, µΩ·cm": 1.4, "states at the Fermi level, per eV and atom": 0.43, "the perfect crystal's states there": 0.39}, "LDA": {"the residual resistivity, in µΩ·cm": 116, "the same from each cell alone, µΩ·cm": [111, 120, 119], "the same from η of 0.2 to 0.6 eV, µΩ·cm": 117, "the same for the perfect crystal, which should give zero, µΩ·cm": 1.4, "states at the Fermi level, per eV and atom": 0.44, "the perfect crystal's states there": 0.4}}, "the methods' range, as % of their mean": 1, "the resistivity over the number of defects for each 100 of all the sites, µΩ·cm": {"r²SCAN": 19, "PBEsol": 19, "LDA": 19}, "each element's rough share of the states at the Fermi level within the atoms' spheres, in r²SCAN, %": {"Ti": 75, "Si": 25}, "the relaxed cells, in PBEsol": {"density, g/cm³": 3.89, "the perfect crystal's density, g/cm³": 4.18, "swelling over the perfect crystal with as many sites, % by volume (unsure by 0.5 points or more)": -1.7, "the largest principal strain of any cell against the perfect crystal, at equal volumes, % (unsure by up to 2 points)": 0.6, "rms move of the atoms from their sites, Å": 0.1, "shortest and typical distance from an atom of the first element to the nearest of the second, Å": {"Ti–Ti": [3.03, 3.11], "Ti–Si": [2.46, 2.52], "Si–Si": [2.42, 2.5]}}, "the first cell": {"vectors, Å": [[-4.712, -12.202, 4.259], [4.71, 4.053, 12.732], [-11.767, 8.121, 4.235]], "atoms, Å": [["Si", -15.31, -3.38, 10.62], ["Si", -3.46, -8.82, 6.49], ["Si", -14.12, -2.77, 12.75], ["Si", -2.33, -5.5, 8.44], ["Si", -3.61, -3.4, 6.42], ["Si", -3.53, -0.75, 6.33], ["Si", -2.39, -2.79, 8.49], ["Si", -2.48, 2.64, 8.37], ["Si", -1.18, 0.69, 6.4], ["Si", -1.08, 3.48, 6.54], ["Si", 0.0, 1.37, 8.52], ["Si", -4.71, -5.42, 12.78], ["Si", -3.52, -7.56, 10.58], ["Si", -3.51, -4.66, 10.63], ["Si", -2.39, -6.56, 12.74], ["Si", -2.35, -1.36, 12.73], ["Si", -1.28, -3.43, 10.67], ["Si", -1.2, -0.72, 10.61], ["Si", 0.0, -2.74, 12.7], ["Si", 0.08, 2.68, 12.78], ["Si", 1.17, 0.7, 10.62], ["Si", 1.07, 3.38, 10.53], ["Si", 2.25, 1.39, 12.82], ["Si", -2.32, -5.4, 17.02], ["Si", -1.11, -7.51, 14.78], ["Si", -1.25, -4.75, 14.82], ["Si", -4.72, -10.86, 4.27], ["Si", -4.71, -5.43, 4.22], ["Si", 1.23, -3.42, 14.78], ["Si", 1.14, -0.71, 14.85], ["Si", -2.34, -6.85, 4.19], ["Si", -2.45, -1.4, 4.15], ["Si", -1.2, -3.33, 2.16], ["Si", -1.2, -0.69, 2.1], ["Si", -11.77, 5.37, 8.5], ["Si", -4.77, -9.46, 8.58], ["Si", -5.95, 0.62, 6.47], ["Si", -5.9, 3.33, 6.41], ["Si", -4.64, 1.43, 8.37], ["Si", -9.39, -5.39, 12.74], ["Si", -3.52, 4.77, 6.37], ["Si", -8.28, -4.76, 10.56], ["Si", -2.32, 5.4, 8.47], ["Si", -7.03, -1.37, 12.72], ["Si", -5.85, -3.42, 10.51], ["Si", -5.97, -0.64, 10.5], ["Si", -4.7, -2.8, 12.69], ["Si", -4.62, 2.63, 12.84], ["Si", -3.56, 0.73, 10.58], ["Si", -3.52, 3.34, 10.6], ["Si", -2.44, 1.35, 12.8], ["Si", -2.34, 6.79, 12.74], ["Si", -1.1, 4.68, 10.52], ["Si", -5.88, -4.82, 14.87], ["Si", -0.01, 5.36, 12.75], ["Si", -4.67, -1.32, 16.98], ["Si", -3.46, -3.4, 14.79], ["Si", -3.49, -0.75, 14.85], ["Si", -2.33, -2.76, 16.96], ["Si", -7.17, -1.38, 4.18], ["Si", -1.21, 0.63, 14.85], ["Si", -1.18, 3.37, 14.84], ["Si", -4.62, -2.71, 4.15], ["Si", -4.62, 2.67, 4.37], ["Si", -3.52, 0.7, 2.15], ["Si", -8.25, -8.89, 6.42], ["Si", -2.44, 1.38, 4.36], ["Si", -7.03, -5.38, 8.49], ["Si", -5.87, -7.45, 6.36], ["Si", -5.77, -4.73, 6.42], ["Si", -4.71, -6.69, 8.44], ["Si", -4.75, -1.27, 8.41], ["Si", -8.22, 4.77, 6.38], ["Si", -8.26, 7.38, 6.37], ["Si", -7.15, 5.45, 8.59], ["Si", -11.71, -1.35, 12.68], ["Si", -10.52, -3.46, 10.51], ["Si", -10.63, -0.66, 10.52], ["Si", -9.43, -2.75, 12.72], ["Si", -9.44, 2.7, 12.76], ["Si", -8.16, 0.65, 10.57], ["Si", -8.26, 3.34, 10.64], ["Si", -7.06, 1.29, 12.72], ["Si", -7.15, 6.72, 12.65], ["Si", -5.88, 4.75, 10.68], ["Si", -5.88, 7.41, 10.58], ["Si", -4.69, 5.36, 12.77], ["Si", -9.41, -1.31, 16.97], ["Si", -8.25, -3.38, 14.85], ["Si", -8.2, -0.74, 14.85], ["Si", -7.06, -2.75, 16.98], ["Si", -7.07, 2.71, 16.96], ["Si", -5.87, 0.65, 14.83], ["Si", -5.86, 3.35, 14.9], ["Si", -4.62, 1.38, 16.86], ["Si", -9.44, 2.74, 4.24], ["Si", -3.51, 4.73, 14.88], ["Si", -3.53, 7.38, 14.86], ["Si", -7.04, 1.31, 4.27], ["Si", -11.74, -5.37, 8.52], ["Si", -10.57, -7.41, 6.39], ["Si", -10.5, -4.73, 6.44], ["Si", -9.38, -6.84, 8.52], ["Si", -9.41, -1.53, 8.48], ["Si", -8.31, -3.4, 6.39], ["Si", -8.14, -0.65, 6.44], ["Si", -7.05, -2.52, 8.48], ["Si", -7.1, 2.75, 8.52], ["Si", -12.95, 0.55, 10.6], ["Si", -1.15, -4.82, 6.36], ["Si", -11.74, 1.3, 12.76], ["Si", -0.04, -1.36, 8.48], ["Si", -10.6, 4.72, 10.6], ["Si", -10.63, 7.42, 10.62], ["Si", -9.32, 5.4, 12.65], ["Si", 2.38, 2.74, 8.5], ["Si", -8.24, 8.85, 10.6], ["Si", -12.99, -0.64, 14.76], ["Si", -7.09, 9.41, 12.73], ["Si", 0.02, -5.61, 12.74], ["Si", -10.66, 0.62, 14.95], ["Si", -10.53, 3.41, 14.91], ["Si", -9.38, 1.43, 17.01], ["Si", -9.46, 6.82, 16.95], ["Si", -8.31, 4.71, 14.94], ["Si", -8.25, 7.37, 14.85], ["Si", -7.05, 5.4, 17.0], ["Si", -7.05, 10.87, 16.96], ["Si", -5.9, 8.84, 14.85], ["Si", -10.66, -0.69, 19.05], ["Si", -9.4, 5.41, 4.25], ["Si", -14.12, -1.35, 8.55], ["Si", -8.22, 0.7, 19.09], ["Si", -12.95, -0.58, 6.39], ["Si", -11.77, -2.65, 8.43], ["Si", -11.75, 2.63, 8.49], ["Si", -10.69, 0.64, 6.47], ["Si", -10.62, 3.37, 6.36], ["Si", -9.4, 1.29, 8.5], ["Si", -9.34, 6.73, 8.58], ["Ti", -1.2, -6.09, 10.61], ["Ti", -1.21, 1.99, 10.64], ["Ti", -2.38, -0.04, 8.5], ["Ti", -3.5, -6.15, 14.92], ["Ti", -1.15, -2.08, 14.84], ["Ti", -0.05, 0.0, 12.71], ["Ti", -5.87, -10.17, 6.44], ["Ti", 2.36, 4.1, 12.67], ["Ti", -3.48, -6.14, 6.3], ["Ti", -4.67, -8.16, 4.25], ["Ti", -1.21, -2.08, 6.35], ["Ti", -2.36, -4.14, 4.28], ["Ti", 1.19, 2.01, 6.39], ["Ti", -0.03, -0.01, 4.26], ["Ti", -3.52, 6.05, 10.61], ["Ti", -4.75, 4.13, 8.52], ["Ti", -5.85, -2.08, 14.85], ["Ti", -7.04, -4.06, 12.72], ["Ti", -4.71, -0.08, 12.68], ["Ti", -1.17, 6.1, 14.88], ["Ti", -2.31, 4.05, 12.71], ["Ti", -8.19, -6.1, 6.37], ["Ti", -4.68, -4.08, 16.98], ["Ti", -5.91, -2.08, 6.3], ["Ti", -7.02, -4.08, 4.27], ["Ti", -4.78, -0.05, 4.25], ["Ti", -5.86, -6.08, 10.61], ["Ti", -7.02, -8.11, 8.51], ["Ti", -3.58, -1.96, 10.57], ["Ti", -10.61, -2.06, 14.85], ["Ti", -11.76, -4.03, 12.7], ["Ti", -8.23, 1.97, 14.84], ["Ti", -9.42, -0.02, 12.74], ["Ti", -5.92, 6.06, 14.85], ["Ti", -7.03, 3.98, 12.79], ["Ti", -8.23, -2.02, 19.11], ["Ti", -4.73, 8.11, 12.73], ["Ti", -10.57, -2.0, 6.3], ["Ti", -7.02, 0.0, 16.99], ["Ti", -8.28, 2.04, 6.36], ["Ti", -4.73, 4.08, 17.05], ["Ti", -5.89, 6.06, 6.4], ["Ti", -7.04, 4.04, 4.26], ["Ti", -8.25, -2.05, 10.63], ["Ti", -5.87, 2.06, 10.64], ["Ti", 1.15, -2.04, 10.59], ["Ti", -11.76, 4.05, 12.73], ["Ti", -8.28, 10.13, 14.86], ["Ti", -9.43, 8.11, 12.74], ["Ti", -10.58, 2.05, 19.14], ["Ti", -12.97, 2.1, 6.35], ["Ti", -10.61, 6.09, 6.38], ["Ti", -7.1, 8.15, 16.99], ["Ti", -12.9, -2.14, 10.61], ["Ti", -14.11, -4.06, 8.47], ["Ti", -10.57, 1.98, 10.62], ["Ti", -9.43, 4.03, 8.47]]}, "run_times": ["relaxations with the learned potential PET-MAD, and not DFT, 4 runs (197 to 210 atoms): 32 to 101 s each on 4 vCPUs (AMD EPYC, Intel Xeon).", "PBEsol relaxation, in VASP, 5 runs (197 to 210 atoms): 502 to 3,314 s each on 32 vCPUs (AMD EPYC, Intel Xeon).", "r²SCAN single point with optical matrix elements, in VASP, 6 runs (197 to 210 atoms): 2,718 to 3,248 s each on 32 vCPUs (AMD EPYC).", "PBEsol single point with optical matrix elements, in VASP, 6 runs (197 to 210 atoms): 1,251 to 3,765 s each on 32 vCPUs (AMD EPYC, Intel Xeon).", "LDA single point with optical matrix elements, in VASP, 6 runs (197 to 210 atoms): 875 to 1,961 s each on 32 vCPUs (AMD EPYC, Intel Xeon)."]}